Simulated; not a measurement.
{"formula": "Sc3CoBi", "space_group": "P2_1/m", "property": "electric field gradients and quadrupole couplings", "method": {"name": "r²SCAN", "program": "dft", "known_error": "In our tests on 74 crystals, none a known magnet or with a U, 83 quadrupole couplings lay typically 10% from the measured ones, but small ones can be far off, and in four salts with nearly degenerate d orbitals Fe's Mössbauer splittings were mostly 1.6 to 3 times too large."}, "notes": ["The gradients are for atoms at rest. Vzz is the tensor's principal value of largest size. A coupling is the size of eQVzz/h, for the isotope's tabulated quadrupole moment Q (Stone, IAEA, INDC(NDS)-0833, 2021, and for Bi arXiv:2503.19488). A site's number counts its element's sites in the structure's order. The gradients are calculated with harder PAW data than usual, which can change the gradients at elements other than Bi by about a tenth.", "Spin–orbit coupling is left out, which can move the gradients at and beside Bi. In our tests it moved some heavy elements' by next to nothing, and Bi's in Bi₂Se₃ by over half.", "The gradients are those of the magnetic state, whose order, uneven filling of the orbitals or slight distortion can give a site a gradient or an asymmetry that the structure's symmetry forbids. Where it makes a site's atoms differ, the largest is given. An NQR line leaves out the hyperfine field of that order, which would split it.", "The remaining notes are on the crystal's structure and ground state.", "r²SCAN puts the magnetic metals Cr, Fe and Co too low in energy beside many of their compounds, so one that has been made can seem unstable, most of all where that element is among its competing phases."], "caution": "Some of these results are doubtful; see the notes after them.", "values": {"sites": {"Sc1": {"Vzz_1e21_V_per_m2": 3.37, "asymmetry": 0.44, "isotope": "45Sc", "quadrupole_coupling_size_MHz": 17.9, "highest_NQR_line_MHz": 3.77}, "Sc2": {"Vzz_1e21_V_per_m2": -2.91, "asymmetry": 0.87, "isotope": "45Sc", "quadrupole_coupling_size_MHz": 15.5, "highest_NQR_line_MHz": 3.04}, "Sc3": {"Vzz_1e21_V_per_m2": -0.9, "asymmetry": 0.91, "isotope": "45Sc", "quadrupole_coupling_size_MHz": 4.81, "highest_NQR_line_MHz": 0.938}, "Co": {"Vzz_1e21_V_per_m2": -6.43, "asymmetry": 0.65, "isotope": "59Co", "quadrupole_coupling_size_MHz": 65.3, "highest_NQR_line_MHz": 13.4}, "Bi": {"Vzz_1e21_V_per_m2": 14.3, "asymmetry": 1.0, "isotope": "209Bi", "quadrupole_coupling_size_MHz": 146, "highest_NQR_line_MHz": 22.3}}}, "structure": {"cell": {"a": 7.478, "b": 4.121, "c": 7.799, "beta": 115.08}, "sites": [["Sc", "2e", 0.0325, 0.25, 0.2442], ["Sc", "2e", 0.3268, 0.25, 0.9119], ["Sc", "2e", 0.6868, 0.25, 0.406], ["Co", "2e", 0.0677, 0.25, 0.5899], ["Bi", "2e", 0.6778, 0.25, 0.8011]], "relaxed_in": "r²SCAN", "starting_structure": "a calculated one from the Alexandria database"}, "ground_state": {"method": "r²SCAN", "program": "dft", "energy_above_hull_meV_per_atom": 78, "magnetic_order": "antiferromagnetic"}, "notes_on_the_results": {"notes": ["By Löwdin's projections, Bi's p orbital along the axis of Vzz holds 1.38 electrons, and the two across it 1.37 each on average. These counts move charge from anions to cations, so they compare only between sites with like neighbours, and to about 0.03 electron. In our tests an imbalance of under 0.2 electron followed the gradient poorly.", "At Sc1, Sc2, Sc3 and Co, a coarser mesh of k-points may change the gradient by up to a quarter, or by 0.04 × 10²¹ V/m² where it is small.", "Where the asymmetry is near 1, Vzz's sign and axis say little.", "The remaining notes are on the crystal's structure and ground state.", "DFT often gives a metal weak moments that the real one lacks, so this one's may not be real."]}, "run_times": {"this_property": ["r²SCAN single point with electric field gradients, 2 runs (20 atoms, spin-polarised, 800 eV cutoff): 6.8 min (210 k-points) and 21 min (448 k-points) on 16 vCPUs (AMD EPYC).", "r²SCAN single point (20 atoms, 210 k-points, spin-polarised): 2.8 min on 16 vCPUs (AMD EPYC).", "Together these used 8.3 vCPU-hours."]}}